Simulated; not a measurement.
{"step": "C2H5* + O* → CH3CH* + OH*", "face": "Ir(111)", "about": "Part of a network of reactions for the thermal atomic layer deposition of Ir on itself. The slab was cut from the crystal at rev-vdW-DF2's lattice (a = 3.859 Å), and is 11.1 Å thick, with its lowest 67% of atoms held. In rev-vdW-DF2's tests of this slab with Cl, CO and an adatom, a finer k-mesh than the energies' moved an energy of adsorption by up to 0.02 eV (1.0%), a wider cell (where the site was the same) by 0.05 eV (2.3%), and more held layers by 0.06 eV (2.9%), where the percentages are of those energies' mean size.", "method": "Plane-wave PAW DFT in our DFT code. rev-vdW-DF2 made the structures and vibrations, from starts that learned potentials proposed, and r²SCAN+rVV10, optB88-vdW and RPBE are single points on those structures. optB88-vdW is close kin to rev-vdW-DF2, so their agreement shows little, and RPBE has no dispersion, so it binds large fragments too weakly. A star marks what is adsorbed. Each fragment is alone in its cell on a clean face, where a film that grows is crowded and rough. Energies are electronic, with no zero-point energy unless they say so. The slab is Ir96, with its lowest 64 atoms held, in a cell of 1.03 nm² by 27.5 Å, with a dipole correction. Its k-mesh is 2×2 shifted for structures and 3×3 shifted for energies, which are extrapolated from a Gaussian smearing of 0.2 eV. Each energy had a search for lower electronic states. rev-vdW-DF2's also tested for a magnet, and the other methods have spin only where it found one. Wavenumbers are with the slab held still, so by the reduced mass the stretch of a bond to one of its atoms is too low, by up to about half where that atom is much the lighter. Reactants and products are each at their lowest found, and apart, from runs that aren't among those timed here. Atoms count as bonded within 1.22 times the sum of their covalent radii plus 0.1 Å, and hollows of different stacking aren't told apart.", "search": "The learned potential PET-MAD began 18 scans and 40 guesses with the bonds half made, and refined the lowest, which it also tried at 24 other places. DFT tried 1 of the lowest paths, and a lower one may exist. Moves between sites and conformers are taken to be faster than the step. One calculator jumped between all these structures, which is the likely cause of any warning on its trajectory's energy.", "known_errors": ["Against 15 barriers of small molecules on Ru, Rh, Ir and NiAl, derived from measurements (three are those of functionals that match molecular beams, one of them RPBE), the mean absolute error was 0.41 eV (46% of the mean size) in rev-vdW-DF2, 0.50 (55%) in r²SCAN+rVV10, 0.35 (39%) in optB88-vdW and 0.16 (18%) in RPBE. On average rev-vdW-DF2 put the 7 from the gas 0.56 eV (77%) too low, the 5 splittings on the surface 0.29 eV (31%) too low and the 3 recombinations 0.28 eV (22%) too high. In rev-vdW-DF2, 29 differences between them of over 0.2 eV (0.87 on average) were 58% off, and 86% had the right sign. So rev-vdW-DF2 missed our pass mark (0.2 eV and 25%, with differences under 50% off and 85% right in sign). RPBE met it. Trends between faces are barely tested. No measured case had a halogen, a precursor or a large ligand, or was on Mo or a silicide.", "A random 162 steps were searched again on PET-MAD alone, about three times as hard and from another seed. In rev-vdW-DF2 its top was over 0.1 eV lower (about 14% of a typical barrier) in 24, and that much higher in 11. Only 10 of the lower ones were converged saddles that lead to the products, and those were at most 0.5 eV lower.", "As a test of the program alone, VASP made r²SCAN+rVV10 single points on the same structures for 1099 steps of smaller fragments without spin. Its barriers differed from our DFT code's by a mean 0.004 eV (0.6% of their mean size), and by at most 0.03."], "outcome": "The top is a saddle that was converged on DFT's forces, with a negative curvature along its mode. DFT relaxations from its two sides gave the structures before and after it. Those could stop at 0.05 eV/Å, so either may be a shelf and no true minimum.", "top_above_the_reactants_eV": {"rev-vdW-DF2": 1.17, "r²SCAN+rVV10": 1.27, "optB88-vdW": 1.24, "RPBE": 1.23, "range": "0.10 eV, 8% of their mean size (0.10 eV without RPBE)"}, "reaction_energy_eV": {"rev-vdW-DF2": 0.1, "r²SCAN+rVV10": 0.05, "optB88-vdW": 0.18, "RPBE": 0.19, "range": "0.14 eV, 108% of their mean size (0.13 eV without RPBE)", "signs": "agree"}, "rates": {"about": "By transition-state theory, at kT/h over the highest in free energy of the top and the two sides, with no tunnelling, diffusion or count of equivalent paths. Where two fragments meet, a constant is per site, and is to be multiplied by both coverages. The adsorbate's atoms vibrate harmonically on a rigid slab, with imaginary modes and those under 50 cm⁻¹ raised to that, which understates the entropy of what is loosely bound.", "°C": [200, 300, 400], "forward": {"rev-vdW-DF2_zero_point_change_to_the_top_eV": -0.17, "rev-vdW-DF2_prefactor_over_the_top_at_300_°C_per_s": "3.7e+12", "log10_rate_constant_per_s": {"rev-vdW-DF2": [1.8, 3.7, 5.1], "r²SCAN+rVV10": [0.7, 2.8, 4.3], "optB88-vdW": [1.1, 3.2, 4.6], "RPBE": [1.2, 3.2, 4.7], "range": [1.1, 0.9, 0.8], "range_without_RPBE": [1.1, 0.9, 0.8]}}, "backward": {"rev-vdW-DF2_zero_point_change_to_the_top_eV": -0.14, "rev-vdW-DF2_prefactor_over_the_top_at_300_°C_per_s": "6.6e+12", "log10_rate_constant_per_s": {"rev-vdW-DF2": [2.7, 4.5, 5.8], "r²SCAN+rVV10": [1.2, 3.2, 4.7], "optB88-vdW": [3.0, 4.7, 5.9], "RPBE": [3.1, 4.8, 6.1], "range": [1.9, 1.6, 1.4], "range_without_RPBE": [1.8, 1.5, 1.2]}}}, "in_rev-vdW-DF2": {"apart": {"C2H5*": "C to 1 Ir", "O*": "O to 3 Ir", "CH3CH*": "C to 2 Ir", "OH*": "O to 2 Ir"}, "along_the_path": {"before": {"eV_against_the_top_on_the_structures_mesh": -1.24, "parting_C1–H2_Å": 1.1, "forming_H2–O8_Å": 2.47, "bonded": "C to 1 Ir; O to 3 Ir"}, "top": {"eV_against_the_top_on_the_structures_mesh": 0.0, "parting_C1–H2_Å": 1.36, "forming_H2–O8_Å": 1.24, "bonded": "C to 1 Ir; O to 2 Ir"}, "after": {"eV_against_the_top_on_the_structures_mesh": -1.01, "parting_C1–H2_Å": 3.03, "forming_H2–O8_Å": 0.98, "bonded": "C to 2 Ir; O to 2 Ir"}}, "at_the_top": {"bonds_to_the_slab_Å": {"C1–Ir(s)": [2.01], "O8–Ir(s)": [2.08, 2.08]}, "own_bonds_Å": {"C1–H2": 1.36, "C1–H3": 1.1, "C1–C4": 1.5, "C4–H5": 1.1, "C4–H6": 1.1, "C4–H7": 1.11, "H2–O8": 1.24}, "bader_charge_e": -0.6, "bader_charges_e": {"C1": -0.26, "H2": 0.35, "H3": 0.04, "C4": 0.02, "H5": 0.01, "H6": 0.02, "H7": 0.03, "O8": -0.8}, "work_function_eV": {"clean": 5.75, "with_it": 5.27}, "d_band_centre_of_the_bonded_atoms_when_clean_eV": -2.13, "largest_move_of_a_slab_atom_Å": 0.16, "wavenumbers_cm-1": "1481i 80 125 209 224 263 295 469 497 556 739 921 950 1036 1146 1169 1229 1326 1381 1399 2869 2908 2940 2966", "structure_Å": "C1 0.00 0.00 2.15; H2 -1.17 0.70 2.05; H3 -0.37 -0.93 2.61; C4 0.95 0.76 3.01; H5 1.12 1.79 2.65; H6 0.60 0.80 4.06; H7 1.95 0.27 3.01; O8 -2.17 1.28 1.61; Ir(s) 0.15 -0.06 0.15; Ir(s) -2.64 -0.02 0.05; Ir(s) -1.28 2.34 0.05"}}, "run_times": ["a search for a fragment's poses with the learned potential PET-MAD (103 atoms): 162 s on 16 vCPUs (AMD EPYC).", "a search for a step's saddles with the learned potential PET-MAD (104 atoms): 1,408 s on 16 vCPUs (AMD EPYC).", "rev-vdW-DF2 search for a saddle and its ends in our DFT code, with the learned potential PET-MAD choosing the steps (104 atoms): 511 s on 16 vCPUs (AMD EPYC).", "rev-vdW-DF2 relaxation of a slab in our DFT code (96 atoms): 58 s on 16 vCPUs (AMD EPYC).", "rev-vdW-DF2 single point on a slab in our DFT code, with a search for lower electronic states, 3 runs (96 to 104 atoms): 30 to 457 s each on 16 vCPUs (AMD EPYC).", "r²SCAN+rVV10 single point on a slab in our DFT code, with a search for lower electronic states, 2 runs (96 to 104 atoms): 206 to 240 s each on 16 vCPUs (AMD EPYC).", "optB88-vdW single point on a slab in our DFT code, with a search for lower electronic states, 2 runs (96 to 104 atoms): 52 to 74 s each on 16 vCPUs (AMD EPYC).", "RPBE single point on a slab in our DFT code, with a search for lower electronic states, 2 runs (96 to 104 atoms): 39 to 53 s each on 16 vCPUs (AMD EPYC).", "rev-vdW-DF2 force constants of an adsorbate by finite differences in our DFT code, 2 runs (104 atoms): 570 to 675 s each on 16 vCPUs (AMD EPYC)."]}